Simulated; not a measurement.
{"material": "amorphous Zr₆₃B₂₀Ti₁₇", "family": "amorphous metals", "design": {"base": "Zr", "second": "Ti", "second_percent": 17, "third": "B", "third_percent": 20, "fourth": null, "fourth_percent": 0}, "nominal_atomic_percent": {"B": 20.0, "Ti": 17.0, "Zr": 63.0}, "method": "The learned potential PET-MAD-S 1.6 cooled 6 melts of about 100 atoms (starting temperature 3600 to 3700 K) at 98 to 100 K/ps, with its pressure corrected to DFT's, to 45% of their starting temperature, and then to 300 K in a few ps. r²SCAN then relaxed each glass's atoms and volume at 0 K. So fast a quench leaves more disorder than a real glass has, and the composition may really crystallise or unmix. VASP then calculated the cells in r²SCAN at one k-point, without spin. A cell counts as relaxed if no force is over 0.15 eV/Å. A learned potential proposes how the ions follow a strain, and directions in which it slides are pinned. That can leave one cell's modulus a fifth too high. The moduli are Voigt's averages, an upper bound. Neighbours are counted within the mean of their solid-angle shells (but within 0.4 Å of the sum of their covalent radii for a pair of B or P with B, Si, P or Ge), and their means are over the atoms. The mean bond length averages each kind of bond's median. In the list of neighbours alone, the pairs of Zr with any metal are instead counted up to the first minimum in each pair's radial distribution function, pooled over our metallic glasses: 4.06 Å for Ti–Zr and 4.18 Å for Zr–Zr. Those minima are broad, and cutoffs that were 0.1 Å shorter would lower the count around Zr by 3%. The longest of those pairs needn't touch. The solid-angle shells leave out a large atom's furthest neighbours, so the mean coordination number is under this list's average of 13.2, and the mean bond length is shorter than it would be over this list's pairs. Counts up to those minima weren't in the check against measurements. The formation energy is from the elements' crystals and molecules, whose runs had their own cutoff and k-meshes, with no correction.", "check_against_measurements": {"summary": "Against measurements on amorphous metals, this method's mean error, and its root-mean-square error in a change, were: density 3% high and 9% (31 cases); Young's modulus 9% low and 17% (58 cases, and 2 with no value). Over amorphous materials of all sorts, they were 1% high and 2% for 50 bond lengths, and 1% high and 13% for 53 coordination numbers. No formation energy or thermal conductivity was compared. Magnetisations were compared almost only for alloys rich in Fe, Co and Ni. The spins start parallel, so a dilute alloy can keep a moment here and really be no ferromagnet, as Co₄₅Y₅₅ did, with 0.12 T.", "properties": {"density": {"bar": "missed, with an error in a change of 9%, against a bar of 5.5% and 80% for predicting no change", "least_change_taken_as_resolved": "10%"}, "Young's modulus": {"bar": "missed, with an error in a change of 17% (20% among films), against a bar of 11% and 81% for predicting no change", "least_change_taken_as_resolved": "22%"}}}, "density_g_per_cm3": {"mean": 6.015, "standard_error": 0.009, "cells": 6}, "youngs_modulus_gpa": null, "mean_coordination": {"mean": 11.81, "standard_error": 0.03, "cells": 6}, "mean_bond_length_angstrom": {"mean": 2.966, "standard_error": 0.004, "cells": 6}, "formation_energy_ev_per_atom": {"mean": -0.095, "standard_error": 0.002, "cells": 6}, "reuss_lower_bound_on_youngs_modulus_gpa": null, "neighbours": {"B": {"B": {"number": 0.617, "median_distance_angstrom": 1.749}, "Ti": {"number": 1.558, "median_distance_angstrom": 2.401}, "Zr": {"number": 6.358, "median_distance_angstrom": 2.575}}, "Ti": {"B": {"number": 1.833, "median_distance_angstrom": 2.401}, "Ti": {"number": 1.922, "median_distance_angstrom": 2.921}, "Zr": {"number": 9.402, "median_distance_angstrom": 3.098}}, "Zr": {"B": {"number": 2.019, "median_distance_angstrom": 2.575}, "Ti": {"number": 2.537, "median_distance_angstrom": 3.098}, "Zr": {"number": 10.122, "median_distance_angstrom": 3.251}}}, "notes_on_the_results": {"why_null": "Values of youngs_modulus_gpa and reuss_lower_bound_on_youngs_modulus_gpa that aren't known to be sound are left out."}, "run_times": ["melt and quench on the learned potential PET-MAD-S 1.6 (with VASP's single points, to correct its pressure), 6 runs (100 atoms): 4,587 to 6,345 s each on 4 vCPUs (AMD EPYC, Intel Xeon).", "r²SCAN relaxation in VASP, 6 runs (100 atoms): 1,733 to 3,257 s each on 16 vCPUs (AMD EPYC, Intel Xeon).", "r²SCAN elastic constants in VASP, 6 runs (100 atoms): 2,487 to 4,609 s each on 16 vCPUs (AMD EPYC, Intel Xeon)."]}